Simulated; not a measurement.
{"formula": "KPO3", "space_group": "P2_1/c", "property": "band gap", "method": {"name": "HSE06, without phonons or spin–orbit coupling, but for the values that name the coupling", "program": "dft"}, "structure": {"cell": {"a": 11.297, "b": 4.558, "c": 14.083, "beta": 116.81}, "sites": [["K", "4e", 0.0663, 0.2099, 0.3599], ["K", "4e", 0.3942, 0.7384, 0.0657], ["P", "4e", 0.2153, 0.1886, 0.1629], ["P", "4e", 0.3117, 0.6863, 0.3088], ["O", "4e", 0.0818, 0.212, 0.1585], ["O", "4e", 0.1997, 0.7072, 0.3369], ["O", "4e", 0.2367, 0.2395, 0.569], ["O", "4e", 0.2757, 0.6373, 0.6991], ["O", "4e", 0.3228, 0.1368, 0.767], ["O", "4e", 0.4477, 0.7401, 0.8908]], "relaxed_in": "r²SCAN", "starting_structure": "a calculated one from the Materials Project"}, "values": {"band_gap_eV": 7.01, "gap_type": "direct", "valence_top_at": "Γ", "conduction_bottom_at": "Γ", "least_direct_gap_eV": 7.01, "band_gap_with_spin_orbit_eV": 7.01}, "ground_state": {"method": "r²SCAN", "program": "dft", "energy_above_hull_meV_per_atom": 0, "band_gap_eV": 5.88, "magnetic_order": "none"}, "notes_on_the_results": {"notes": ["Spin–orbit coupling doesn't change the gap in r²SCAN on this structure, and so is taken not to change HSE06's."], "on_the_method": {"known_error": "In our tests on 19 crystals other than halides to which it gave over 6 eV, HSE06 missed the measured gap, mostly an edge of absorption, by 0.65 eV on average, and was usually too narrow."}}, "run_times": {"this_property": ["HSE06 single point with band energies (40 atoms, 12 k-points, bands at 6 k-points): 29 s on 32 vCPUs (AMD EPYC).", "r²SCAN+SOC single point with band energies (40 atoms, 18 k-points, with a search for the band edges over many further k-points): 37 s on 16 vCPUs (AMD EPYC).", "Together these used 25 vCPU-minutes.", "Of these, the runs added for a study of the band edges with spin–orbit coupling (methods run: r²SCAN+SOC) used 9.9 vCPU-minutes.", "A calculation may also rest on runs that weren't added for it."]}}